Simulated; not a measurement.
{"formula": "C13H8ClCuN5O", "space_group": "P2_1/m", "property": "relaxed structure and formation energy", "method": {"name": "r²SCAN+rVV10", "program": "dft", "known_error": "On molecular and organic crystals with hydrogen in our tests, none with a Hubbard U, it put 14 formation energies 0.1 eV per atom below their measured enthalpies, and made volumes 5% too small, on average. Its competing phases and elements may have used any of our builds. Put on one zero, their energies agreed within 0.13 meV per atom in nine of ten, but about one magnetic run in fifty ended in another state."}, "notes": ["The hull is built from a list of measured and predicted phases of these elements, in the same method. Most of those were relaxed by a learned potential and then loosely by DFT, which in a few left the potential's cell as it was.", "In our tests the cohesive energies of 22 transition metals missed by 0.4 eV per atom on average, and a compound carries its elements' errors in proportion.", "The formation energy leaves out zero-point energy, which matters with so much hydrogen.", "An organic compound can lie far above the hull and still keep, since its bonds change only over high barriers.", "The groups are judged by their atoms' distances, and leave out bonds to metals.", "A label such as C1 counts that element's sites, in the structure's order.", "The formation energy is relative to fcc Cu, graphite, O₂ molecules, N₂ molecules, H₂ molecules and Cl₂ molecules.", "Our list of phases has no other structure of this formula, so none was compared.", "r²SCAN binds monovalent Cu in halides too weakly against divalent Cu and the metal, by 0.3 to 0.5 eV for each Cu atom in our tests against measurement. So it makes the real CuCl, CuBr and CuI unstable, and halides with less Cu too stable.", "Without a U, the gap in r²SCAN+rVV10 of a compound with moments on an open d shell can be several times too narrow.", "r²SCAN+rVV10 can choose the wrong magnetic order, or give one to a crystal that really has none."], "caution": "Some of these results are doubtful; see the notes after them.", "values": {"formation_energy_eV_per_atom": -0.088, "energy_above_hull_meV_per_atom": 219, "cohesive_energy_eV_per_atom": 5.3, "band_gap_eV": 1.68, "gap_is_direct": true, "least_direct_gap_eV": 1.68, "density_g_per_cm3": 1.99, "volume_Å3_per_atom": 10.04, "magnetic_order": "antiferromagnetic", "kind_of_order_is_decided_in_this_method": false, "net_moment_μB_per_formula_unit": 0.0, "covalent_groups_of_non_metals_per_formula_unit": {"C13H8N5O": 1}, "dimensions_of_bonding": 1, "is_polar": false, "nearest_neighbours_Å": {"C–H": 1.08, "C–O": 1.23, "C–N": 1.3, "Cu–N": 1.9, "Cu–Cl": 2.23}, "neighbours": {"Cu": "3 N (1 at 1.90 and 2 at 2.04 Å) and 2 Cl at 2.23 and 2.69 Å [distorted CuN₃Cl₂ square pyramid]", "C1": "1 O at 1.23 Å and 2 N at 1.40 Å", "C2, C4 and C5": "1 H at 1.08 Å and 2 C at 1.38 to 1.39 Å (C–C–C 118 to 119°)", "C3": "1 N at 1.36 Å and 2 C at 1.38 and 1.48 Å", "C6": "1 H at 1.08 Å, 1 N at 1.33 Å and 1 C at 1.39 Å (N–C–C 122°)", "C7": "2 N at 1.30 and 1.34 Å and 1 C at 1.48 Å", "O": "1 C at 1.23 Å", "N1 and N2": "2 C at 1.33 to 1.36 Å (118 to 119° apart) and 1 Cu at 1.90 to 2.04 Å", "N3": "2 C at 1.30 and 1.40 Å (116° apart)", "H1, H2, H3 and H4": "1 C at 1.08 Å", "Cl": "2 Cu at 2.23 and 2.69 Å (96° apart)"}, "shortest_distances_of_other_pairs_Å": {"Cu–C": 2.84, "Cu–Cu": 3.66}, "lowest_mixture_of_other_formulas": [{"formula": "C", "share_of_atoms": 0.414}, {"formula": "NH4Cl", "space_group": "P-43m", "share_of_atoms": 0.207, "formation_energy_eV_per_atom": -0.706, "structure_is_from": "the Materials Project"}, {"formula": "NH4CH2O2N", "space_group": "Ibam", "share_of_atoms": 0.19, "formation_energy_eV_per_atom": -0.731, "structure_is_from": "the Materials Project"}, {"formula": "C3H6N6", "space_group": "P2_1/c", "share_of_atoms": 0.086, "formation_energy_eV_per_atom": -0.23}, {"formula": "N2", "space_group": "P4_2/mnm", "share_of_atoms": 0.069, "formation_energy_eV_per_atom": -0.047, "structure_is_from": "the Materials Project"}, {"formula": "Cu", "share_of_atoms": 0.035}], "energy_above_that_mixture_meV_per_atom": 219}, "structure": {"cell": {"a": 3.66, "b": 13.648, "c": 11.7, "beta": 94.7}, "sites": [["Cu", "2e", 0.0939, 0.25, 0.1739], ["C", "2e", 0.5941, 0.25, 0.5203], ["C", "4f", 0.0257, 0.0908, 0.735], ["C", "4f", 0.0766, 0.5797, 0.6953], ["C", "4f", 0.1186, 0.5665, 0.1627], ["C", "4f", 0.1258, 0.0165, 0.6625], ["C", "4f", 0.1625, 0.0317, 0.136], ["C", "4f", 0.1778, 0.6657, 0.6283], ["O", "2e", 0.4533, 0.25, 0.612], ["N", "2e", 0.9005, 0.25, 0.3197], ["N", "4f", 0.0677, 0.1032, 0.2051], ["N", "4f", 0.3282, 0.6605, 0.5314], ["H", "4f", 0.0667, 0.1661, 0.7107], ["H", "4f", 0.2, 0.6226, 0.1043], ["H", "4f", 0.2466, 0.033, 0.5831], ["H", "4f", 0.2786, 0.0555, 0.0583], ["Cl", "2e", 0.4736, 0.25, 0.034]], "relaxed_in": "r²SCAN+rVV10", "before_relaxation": {"source": "a measured one from the Crystallography Open Database", "space_group": "P2_1/m", "cell": {"a": 3.769, "b": 13.698, "c": 11.852, "beta": 92.85}, "sites": [["Cu", "2e", 0.1021, 0.25, 0.175], ["C", "2e", 0.5848, 0.25, 0.5159], ["C", "4f", 0.0252, 0.0888, 0.7342], ["C", "4f", 0.0795, 0.5795, 0.6963], ["C", "4f", 0.1214, 0.5661, 0.1655], ["C", "4f", 0.1294, 0.0153, 0.6635], ["C", "4f", 0.1674, 0.0314, 0.1382], ["C", "4f", 0.1831, 0.6665, 0.6299], ["O", "2e", 0.4453, 0.25, 0.6071], ["N", "2e", 0.8934, 0.25, 0.3173], ["N", "4f", 0.069, 0.1031, 0.2053], ["N", "4f", 0.3356, 0.6603, 0.5344], ["H", "4f", 0.0538, 0.1559, 0.713], ["H", "4f", 0.191, 0.6168, 0.1151], ["H", "4f", 0.235, 0.0298, 0.5934], ["H", "4f", 0.2718, 0.0477, 0.0684], ["Cl", "2e", 0.4831, 0.25, 0.0376]]}}, "measured": ["Measured at an unlisted temperature: a = 3.769 Å, b = 13.698 Å, c = 11.852 Å and β = 92.85° (Cao, Acta Crystallographica E, 2011; COD 2230216). The relaxed volume is 4.7% smaller. In the measured cell, the relaxed fractional coordinates put every atom but H within 0.07 Å of its measured place, and every H within 0.17 Å. A measured place of H is often rough, above all where it was found with X-rays, which hardly see H and put it too near the atom that it is bonded to."], "notes_on_the_results": {"notes": ["DFT reaches this structure both by itself and after a learned potential has taken the relaxation's first steps. No distortion of lower symmetry was looked for, except any that an order of spins or orbitals brings, so the crystal may be unstable against one.", "The lowest orders that were compared lie within 1 meV per magnetic atom of each other, so in this method the crystal would order only below about 10 K, if at all, unless other pairs of spins couple more strongly.", "Through its 3 N and 2 Cl, Cu shares corners with 2 Cu (Cu–Cl–Cu 96°). That count leaves out C and O.", "The strongest bonds, judged by their lengths, form chains, and the shortest contact between those is O–H at 2.22 Å. Between atoms other than H it is C–O at 3.10 Å.", "The magnetic order is undecided, since the lowest states are too close to rank with confidence.", "The gap depends on the order: in r²SCAN+rVV10 and on the same k-points, another state, with a net moment of 1.0 μB per formula unit, has a gap that is 0.11 eV narrower.", "The band gap is direct, at the zone-boundary point k = (0, 0.5, 0.5). The conduction bands are as low at the zone-boundary point k = (0.5, 0, −0.5), to within 0.01 eV. Here k is in the reciprocal axes of the conventional cell."]}, "run_times": {"relaxation_and_ground_state": ["The learned potential PET-MAD, first guess at the structure, which DFT may not use (58 atoms): 21 s on 4 vCPUs (Intel Xeon).", "r²SCAN+rVV10 single point, 16 runs: from 9 s (58 atoms, 12 k-points, light settings) to 33 s (116 atoms, 8 k-points, spin-polarised, light settings) on 16 vCPUs (AMD EPYC), summing to 5.3 min.", "r²SCAN+rVV10 relaxation, 5 runs (58 atoms, spin-polarised): from 29 s (16 k-points, 2 steps) to 79 s (72 k-points, 2 steps) on 16 vCPUs (AMD EPYC), summing to 4.5 min.", "r²SCAN+rVV10 single point with band energies, 2 runs (58 atoms, 72 k-points, spin-polarised): 2.0 min (bands at 41 k-points) and 2.3 min (bands at 55 k-points) on 16 vCPUs (AMD EPYC).", "Together these used 3.8 vCPU-hours."]}}